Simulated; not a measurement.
{"formula": "Tl3Nd2DyS6", "space_group": "C2/m", "property": "relaxed structure and formation energy", "method": {"name": "r²SCAN+rVV10", "program": "our DFT code"}, "notes": ["A learned potential took the relaxation's first steps, and DFT finished it. No distortion of lower symmetry was looked for, except any that an order of spins or orbitals brings, so the crystal may be unstable against one.", "The values with spin–orbit coupling rest on a further run, with no atom moved. All the others leave it out. In our tests on six compounds, our DFT code and VASP differed by 0.01 eV per atom on average in the coupling's effect on the formation energy.", "The hull is built from a list of measured and predicted phases of these elements, in the same method. Most of those were relaxed by a learned potential and then loosely by DFT, which in a few left the potential's cell as it was.", "A label such as Tl1 counts that element's sites, in the structure's order.", "Our list of phases has no other structure of this formula, so none was compared.", "Nd and Dy are calculated as trivalent, with their 4f electrons held in the core, so those moments and levels are left out. Their PAW files are pslibrary's, regenerated with an added f projector that was set by agreement with VASP.", "Holding 4f in the core leaves false steps in formation energy from one lanthanide to the next. The energy above the hull mostly cancels these steps. A frozen 4f shell overstates the lanthanides' contraction. In our r²SCAN tests against measured cells, insulators' volumes were typically 2% too large with Pr or Nd and 1 to 2% too small with Dy to Tm, against 0.5% too large with Y, La or Lu.", "The gap in r²SCAN+rVV10 is typically 20 to 30% too narrow, by our tests.", "Its values with spin–orbit coupling are our DFT code's without it, plus the changes that VASP finds in r²SCAN, since our DFT code can't add it with our PAW files that hold 4f electrons in the core."], "structure": {"cell": {"a": 7.089, "b": 12.275, "c": 7.803, "beta": 107.61}, "sites": [["Tl", "2a", 0, 0, 0], ["Tl", "4g", 0, 0.3322, 0], ["Nd", "4h", 0, 0.1666, 0.5], ["Dy", "2d", 0, 0.5, 0.5], ["S", "4i", 0.2449, 0, 0.7064], ["S", "8j", 0.2301, 0.3381, 0.704]], "relaxed_in": "r²SCAN+rVV10", "before_relaxation": {"source": "a calculated one from the Alexandria database", "space_group": "C2/m", "cell": {"a": 7.16, "b": 12.398, "c": 7.875, "beta": 107.64}, "sites": [["Tl", "2a", 0, 0, 0], ["Tl", "4g", 0, 0.3327, 0], ["Nd", "4h", 0, 0.1667, 0.5], ["Dy", "2d", 0, 0.5, 0.5], ["S", "4i", 0.2432, 0, 0.7033], ["S", "8j", 0.2295, 0.3378, 0.7015]]}}, "values": {"formation_energy_eV_per_atom": -1.697, "energy_above_hull_meV_per_atom": 3, "band_gap_eV": 1.77, "gap_is_direct": false, "least_direct_gap_eV": 2.27, "density_g_per_cm3": 6.45, "volume_Å3_per_atom": 26.97, "magnetic_order_without_4f_moments": "none", "formation_energy_with_spin_orbit_eV_per_atom": -1.662, "band_gap_with_spin_orbit_eV": 1.75, "least_direct_gap_with_spin_orbit_eV": 2.1, "dimensions_of_bonding": 3, "is_polar": false, "nearest_neighbours_Å": {"Dy–S": 2.75, "Nd–S": 2.84, "Tl–S": 3.2}, "neighbours": {"Tl1": "6 S (4 at 3.20 and 2 at 3.27 Å) [TlS₆ octahedron, angles 77 to 103°]", "Tl2": "6 S (2 at 3.20, 2 at 3.21 and 2 at 3.27 Å) [TlS₆ octahedron, angles 77 to 102°]", "Nd": "6 S (4 at 2.84 and 2 at 2.85 Å) [NdS₆ octahedron, angles 84 to 94°]", "Dy": "6 S (4 at 2.75 and 2 at 2.76 Å) [DyS₆ octahedron]", "S1": "1 Dy at 2.76 Å, 2 Nd at 2.85 Å and 3 Tl (2 at 3.20 and 1 at 3.27 Å)", "S2": "1 Dy at 2.75 Å, 2 Nd at 2.84 Å and 3 Tl (1 at 3.20, 1 at 3.21 and 1 at 3.27 Å)"}, "lowest_mixture_of_other_formulas": [{"formula": "TlNdS2", "space_group": "R-3m", "share_of_atoms": 0.667, "formation_energy_eV_per_atom": -1.681, "structure_is_from": "the Materials Project"}, {"formula": "TlDyS2", "space_group": "R-3m", "share_of_atoms": 0.333, "formation_energy_eV_per_atom": -1.739, "structure_is_from": "the Materials Project"}], "energy_above_that_mixture_meV_per_atom": 3}, "notes_on_the_results": {"notes": ["Through its 6 S, each Tl shares edges with 6 Tl, 4 Nd and 2 Dy, and corners with 4 Nd and 2 Dy. Through its 6 S, Nd shares edges with 6 Tl, 3 Nd and 3 Dy, and corners with 6 Tl. Through its 6 S, Dy shares edges with 6 Tl and 6 Nd, and corners with 6 Tl.", "The formation energy is relative to hcp Tl, double hcp Nd, hcp Dy (taken without spin, though weak 5d moments would lower that metal by about 20 meV per atom in r²SCAN with 4f frozen) and orthorhombic S₈.", "No moments survive from a start with parallel spins.", "The band gap is indirect, from the zone-boundary point k = (0, 0, 0.5) to the zone-boundary point k = (0.5, 0.5, −0.5). The least direct gap lies at the zone-boundary point k = (0, 0, 0.5). Here k is in the reciprocal axes of the conventional cell.", "In VASP's r²SCAN, the gap with spin–orbit coupling is 1.81 eV, against 1.83 eV without it."], "on_the_method": {"known_error": "On compounds with a large volume per atom in our tests, it missed measured formation enthalpies by 0.06 eV per atom and volumes by 1.7% on average. Its competing phases and elements may have used any of our builds. Put on one zero, their energies agreed within 0.13 meV per atom in nine of ten, but about one magnetic run in fifty ended in another state."}}, "run_times": {"relaxation_and_ground_state": ["The learned potential PET-OMat, first guess at the structure, which DFT may not use (12 atoms): 7 s on 4 vCPUs (AMD EPYC).", "Our DFT code, r²SCAN+rVV10 single point (12 atoms, 30 k-points, spin-polarised): 21 s on 4 vCPUs (Intel Xeon).", "Our DFT code, r²SCAN+rVV10 relaxation, 2 runs (12 atoms): 8 s (30 k-points, 6 steps) and 19 s (135 k-points, 3 steps) on 16 vCPUs (Intel Xeon).", "Our DFT code, r²SCAN+rVV10 single point with band energies, 2 runs (12 atoms, 30 k-points): 9 s (bands at 39 k-points) and 12 s (bands at 78 k-points) on 16 vCPUs (Intel Xeon)."]}}